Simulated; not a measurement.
{"material": "Fm-3m CaF₂(110) on P6₃mc MoN(10-10)", "what": "A dielectric film's permittivity, and the inverse capacitance of its ideal interface, calculated in r²SCAN+rVV10", "check_against_measurements": "The interface capacitance from this method failed its check against measurements, so it is only an ideal, abrupt interface's and shouldn't be taken for a real device's. On six measured capacitors it did worse than guessing, being about 60 m²/F too low for two of amorphous Al₂O₃, for which sapphire stood in, and from 7 too low to 9 too high for the others. The permittivities were far better than guessing, but also missed the bars that were set beforehand: the static one through a few crystals with soft modes, and the electronic one narrowly.", "cell": {"method": "Both lattices are from r²SCAN+rVV10 in VASP, and the electrode is strained to fit the film. This is the pair's smallest fit, whose faces needn't be those that would grow. The learned potential PET-MAD, with D3's dispersion, relaxed 32 placings and chose the endings and how the two lie. r²SCAN+rVV10 in our DFT code then relaxed the stack to 0.01 eV/Å, within any symmetry that it nearly had, and with the electrode's last 3 Å held where that potential left it. The DFT runs have no spin. It wasn't searched for unstable modes, and nothing tests whether the two would react.", "film": {"bulk_lattice_lengths_A": [5.427, 5.427, 5.427], "atoms": 99, "thickness_between_outer_atoms_A": 20.4, "plane_at_the_interface_before_relaxing": "3 Ca and 6 F"}, "electrode": {"bulk_lattice_lengths_A": [5.733, 5.733, 5.637], "atoms": 64, "thickness_between_outer_atoms_A": 9.0, "plane_at_the_interface_before_relaxing": "4 N", "strain_in_the_plane": "+0.4% and −3.7%"}, "shortest_distance_across": "2.24 Å, from the electrode's Mo to the film's F"}, "definitions": "The permittivity is along the film's normal. For a film of thickness t, 1/C per area is t/(ε ε₀) plus this one interface's inverse capacitance, and a capacitor's other interface adds its own. t counts from where the film would begin if all its atoms had the density of its middle, and each Å by which that plane is moved into the film adds 11.29/ε m²/F. A negative value only means that the film acts thinner than t. The added oxide thickness is the same quantity in Å of SiO₂. The electrode's imperfect screening is included. A small part of that, the Fermi level's rise within its bands, was worked out from its levels outside the program. Here t counts from 1.23 Å above the electrode's highest atom. Our DFT code's own output counts t from the input's dielectric_boundary, midway between the two sides, and lacks that small part, so it prints another value.", "with_relaxed_ions": {"method": "r²SCAN+rVV10, on 5×3 k-points with 0.15 eV of Gaussian smearing. A charged sheet over the film draws in 3×10¹² electrons per cm², and the values come from a straight line through the potential's change in the film. The ions relax in its field, at 0 K, with the film free along its normal and in shear but clamped in its plane. Constant forces cancel those that the first relaxation left.", "program": "Our DFT code (PAW, 500 eV)", "known_error": "The permittivity was a median of 4% from measurements at room temperature, on 39 crystals, but four of the five measured above 30 came out 18 to 110% too high. The inverse capacitance failed its check, and in trials on about 40 stacks a thicker film, a tighter relaxation or an electrode's finer k-mesh moved it by up to 0.8 m²/F, but for one that then fell into another structure.", "warnings": ["Some of these results are doubtful; see the notes after them."], "errors_from_the_lines_bend_and_any_leak_alone": {"permittivity": 0.4, "inverse_capacitance_m2_per_F": 1.0}, "static_permittivity": 7.05, "inverse_interface_capacitance_m2_per_F": -2.3, "added_oxide_thickness_A": -0.8, "notes_on_the_results": {"warnings": ["The gate stack's results may be inaccurate because the permittivity varies by 5.7% near the middle of the film. Use a thicker film of one material.", "Relaxing the ions changes the inverse capacitance by 6 m²/F. So large a step can come from a soft shift of the whole film, which depends on this cell's own bonding."]}}, "with_frozen_ions": {"method": "r²SCAN+rVV10, on 5×3 k-points with 0.15 eV of Gaussian smearing. A charged sheet over the film draws in 3×10¹² electrons per cm², and the values come from a straight line through the potential's change in the film. The ions are frozen.", "program": "Our DFT code (PAW, 500 eV)", "known_error": "The permittivity was 5% too high on average, against 36 measured crystals. This inverse capacitance wasn't compared with measurements. A k-mesh twice as fine moved it by up to 0.3 m²/F on ten electrodes. VASP repeated it within 0.5 on five of the six stacks that had a value in both codes.", "errors_from_the_lines_bend_and_any_leak_alone": {"permittivity": 0.003, "inverse_capacitance_m2_per_F": 0.06}, "electronic_permittivity": 2.21, "inverse_interface_capacitance_m2_per_F": 3.4, "added_oxide_thickness_A": 1.2}, "bulk_crystal": {"method": "The dielectric response of the film's bulk crystal in r²SCAN+rVV10, along the film's normal, at 0 K and in a fixed cell", "program": "our DFT code", "known_error": "Against measurements, the electronic value was 5% too high on average (41 crystals). The static one was a median of 5% off (43), but up to 60% too high where a mode is soft, and over three times too high in rutile.", "pressure_at_this_lattice_GPa": -0.5, "static_permittivity": 7.05, "electronic_permittivity": 2.2}, "structure": {"about": "As relaxed above. The first 99 atoms are the film's.", "cell_in_the_plane_A": [[0.0, 5.427], [-11.512, 0.0]], "symbols": "Ca F F Ca F F Ca F F Ca F F Ca F F Ca F F Ca F F Ca F F Ca F F Ca F F Ca F F Ca F F Ca F F Ca F F Ca F F Ca F F Ca F F Ca F F Ca F F Ca F F Ca F F Ca F F Ca F F Ca F F Ca F F Ca F F Ca F F Ca F F Ca F F Ca F F Ca F F Ca F F Ca F F N N Mo Mo Mo Mo N N N N Mo Mo Mo Mo N N N N Mo Mo Mo Mo N N N N Mo Mo Mo Mo N N N N Mo Mo Mo Mo N N N N Mo Mo Mo Mo N N N N Mo Mo Mo Mo N N N N Mo Mo Mo Mo N N", "positions_A": "-7.66 5.55 36.18; -5.74 1.42 36.35; -5.74 4.26 36.35; -5.74 2.84 34.51; -7.66 4.19 34.41; -7.66 1.49 34.40; -7.66 5.55 32.49; -5.74 1.48 32.53; -5.74 4.20 32.53; -5.74 2.84 30.62; -7.66 4.19 30.60; -7.66 1.48 30.60; -7.66 0.12 28.69; -5.74 1.48 28.69; -5.74 4.20 28.69; -5.74 2.84 26.78; -7.66 4.19 26.78; -7.66 1.48 26.78; -7.65 0.12 24.87; -5.73 1.48 24.87; -5.73 4.20 24.86; -5.73 2.84 22.95; -7.64 4.19 22.95; -7.64 1.48 22.98; -7.65 5.55 21.06; -5.73 1.46 21.08; -5.73 4.19 20.97; -5.78 2.80 19.16; -7.71 4.21 18.97; -7.69 1.58 19.35; -7.77 0.18 17.16; -5.83 1.05 17.74; -6.67 3.97 15.92; -3.82 5.55 36.18; -1.90 1.42 36.35; -1.90 4.26 36.35; -1.90 2.84 34.51; -3.82 4.19 34.40; -3.82 1.49 34.40; -3.82 5.55 32.49; -1.90 1.48 32.53; -1.90 4.20 32.53; -1.90 2.84 30.62; -3.82 4.19 30.60; -3.82 1.48 30.60; -3.82 0.13 28.68; -1.90 1.48 28.69; -1.90 4.20 28.69; -1.91 2.84 26.78; -3.82 4.20 26.78; -3.82 1.48 26.78; -3.82 0.13 24.85; -1.91 1.48 24.87; -1.91 4.20 24.86; -1.92 2.84 22.95; -3.82 4.21 22.91; -3.82 1.48 22.95; -3.82 0.14 20.96; -1.92 1.47 21.07; -1.91 4.20 20.98; -1.87 2.82 19.16; -3.82 4.31 18.80; -3.83 1.69 19.23; -3.82 0.52 17.06; -1.82 1.09 17.76; -0.93 4.01 15.94; -11.50 5.55 36.18; -9.58 1.42 36.35; -9.58 4.26 36.35; -9.58 2.84 34.51; -11.50 4.19 34.40; -11.50 1.49 34.40; -11.50 5.55 32.49; -9.58 1.48 32.53; -9.58 4.20 32.53; -9.58 2.84 30.62; -11.50 4.19 30.60; -11.50 1.48 30.60; 0.01 0.13 28.69; -9.58 1.48 28.69; -9.58 4.20 28.69; -9.58 2.84 26.79; 0.01 4.19 26.78; -11.50 1.48 26.78; -11.50 0.13 24.87; -9.58 1.48 24.88; -9.58 4.20 24.87; -9.58 2.83 22.99; -11.51 4.19 22.95; 0.00 1.49 22.98; 0.01 5.56 21.05; -9.58 1.45 21.15; -9.58 4.19 21.05; -9.58 2.80 19.24; -11.44 4.24 18.95; -11.46 1.60 19.34; -11.40 0.25 17.14; -9.56 1.34 17.59; -9.59 4.21 16.12; -0.88 4.05 6.00; -3.77 3.84 6.01; -2.19 2.65 6.62; -5.34 2.65 6.73; -5.12 5.24 6.81; -2.43 5.28 6.80; -0.90 1.19 7.50; -3.78 1.31 7.51; -10.99 3.88 8.39; -2.34 3.75 8.35; -3.71 5.26 9.05; -1.00 5.24 9.10; -0.81 2.52 9.20; -3.85 2.52 9.32; -11.00 1.05 10.06; -2.32 1.17 10.05; -3.79 4.03 10.87; -0.92 3.87 10.86; -5.15 2.53 11.57; -2.49 2.54 11.66; -2.26 5.24 11.81; -5.33 5.22 11.83; -3.81 1.15 12.46; -0.93 1.32 12.56; -2.35 3.89 13.42; -5.26 3.74 13.42; -0.89 5.29 14.07; -3.91 5.23 14.04; -3.64 2.46 14.19; -1.11 2.46 14.32; -2.43 1.00 15.03; -5.18 1.15 14.97; -6.64 4.05 6.00; -9.53 3.84 6.01; -7.95 2.65 6.62; -11.10 2.65 6.73; -10.87 5.24 6.81; -8.19 5.28 6.80; -6.66 1.19 7.50; -9.53 1.31 7.51; -5.23 3.88 8.39; -8.10 3.75 8.35; -9.47 5.27 9.06; -6.76 5.25 9.10; -6.57 2.52 9.20; -9.61 2.53 9.34; -5.24 1.04 10.02; -8.09 1.18 10.08; -9.55 4.03 10.90; -6.72 3.86 10.86; -10.90 2.53 11.62; -8.23 2.54 11.71; -8.03 5.24 11.82; -11.07 5.22 11.87; -9.56 1.17 12.59; -6.66 1.30 12.56; -8.12 3.92 13.48; -11.03 3.77 13.49; -6.59 5.28 14.07; -9.67 5.27 14.12; -9.42 2.47 14.20; -6.85 2.47 14.27; -8.11 1.05 15.03; -11.02 1.20 14.99"}, "notes_on_the_results": {"warnings": ["At the interface, 2 F of the film's atoms lost at least half of their bonds within it."]}, "run_times": ["structure search with the learned potential PET-MAD and D3 (163 atoms): 504 s on 16 vCPUs (AMD EPYC).", "r²SCAN+rVV10 relaxation of the stack in our DFT code (163 atoms): 517 s on 32 vCPUs (AMD EPYC).", "r²SCAN+rVV10 gating of the stack with frozen ions in our DFT code (163 atoms): 671 s on 32 vCPUs (AMD EPYC).", "r²SCAN+rVV10 gating of the stack with relaxed ions in our DFT code (163 atoms): 1,557 s on 60 vCPUs (AMD EPYC).", "r²SCAN+rVV10 dielectric response of the bulk crystal in our DFT code (3 atoms): 15 s on 16 vCPUs (AMD EPYC)."]}